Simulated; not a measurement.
{"formula": "Sc2Se3", "space_group": "C2/m", "property": "point defect", "of": {"defect": "F on Se's site", "site": ["Se", "4i", 0.2565, 0, 0.7514]}, "method": {"name": "r²SCAN supercell at one k-point, searched from several starting structures in PBEsol, corrected for its size, and set against HSE06's band edges", "program": "VASP 6.6.1, with our DFT code for the band edges and the permittivity, and pydefect 0.10.1 for the correction"}, "notes": ["Charges from +1 to −1 were calculated, in a supercell of 50 atoms whose images lie 10.9 Å apart. There, at one mean-value k-point, away from Γ, VASP relaxed twelve defect structures with PBEsol, and then, with r²SCAN, the best at each charge that the defect held. A relaxation stops, often at its first step in the second functional, once it is predicted to gain under 4 meV more in the first or 8 meV in the second, and that gain is counted. One that runs out of steps may have up to 50 meV left. The size correction (after Kumagai and Oba) uses a static permittivity of 22 to 24 by axis. Of two sites it is on the one that is lowest at a charge of +1, by 0.08 eV in PBEsol. Its other charges were started only there, and on another site its levels may differ.", "Only the nearest neighbours are listed, so longer bonds may be left out."], "caution": "Some of these results are doubtful; see the notes after them.", "structure": {"cell": {"a": 6.67, "b": 11.542, "c": 6.666, "beta": 109.55}, "sites": [["Sc", "2a", 0, 0, 0], ["Sc", "2d", 0, 0.5, 0.5], ["Sc", "4g", 0, 0.3339, 0], ["Se", "4i", 0.2565, 0, 0.7514], ["Se", "8j", 0.2487, 0.3362, 0.7553]], "relaxed_in": "r²SCAN", "starting_structure": "a calculated one from the Alexandria database"}, "values": {"host_band_gap_eV": 1.4, "stable_charges": [1, 0], "transition_levels": [{"charges": "+1/0", "above_valence_band_eV": 1.39, "below_conduction_band_eV": 0.01, "kind": "shallow donor"}], "formation_energy_with_fermi_level_at_valence_band_top_eV": {"+1": -0.35, "0": 1.04}, "formation_energy_with_fermi_level_in_mid_gap_eV": 0.35, "growth_for_these_energies": {"favours_the_defect": "most", "chemical_potentials_from_elements_at_0_K_eV": {"F": -5.03, "Se": -2.0}, "in_equilibrium_with": ["solid Sc₃Se₄ (structure by analogy)", "solid ScF₃ from the Materials Project"]}}, "ground_state": {"method": "r²SCAN", "program": "our DFT code", "energy_above_hull_meV_per_atom": 0, "magnetic_order": "none"}, "notes_on_the_results": {"notes": ["Aligned by the mean electrostatic potential, HSE06's valence-band top lies 0.20 eV below r²SCAN's, and its conduction-band bottom 0.27 eV above r²SCAN's, whose gap is 0.94 eV with the supercell's settings. Unless it is said below, a deep level stays put while those edges move, so its depth changes by that edge's shift.", "The level (+1/0) is shallow: no deeper state of its electron was found by a search that began in PBEsol, and a hydrogen-like model with a calculated band mass of 0.44 free-electron masses binds it by roughly 0.012 eV.", "At a charge of +1, it has 2 Sc at 2.09 to 2.12 Å, where Se had 4 Sc at 2.69 to 2.75 Å (of which 2 Sc are now 2.93 to 3.65 Å away), and lies 0.7 Å off the site.", "At a charge of −1 the extra electrons spread widely from each of the search's usual starting structures that settled in PBEsol, whose conduction band lies too low. So four distorted starting structures were relaxed again at a k-point where that band lies 0.36 eV higher. None gave a settled structure with those electrons localised in the gap. A DX centre isn't ruled out.", "F₂ is taken as no richer than at 1000 K and 1 bar, and all else is at 0 K. With the Fermi level less than 0.35 eV above the valence-band top its energy is below zero, so it would form until it had pushed the Fermi level back.", "Another form of this crystal is 2 meV per atom lower, so this one may be unstable to a distortion that this supercell can't hold.", "The remaining notes are on the crystal's structure and ground state.", "At its size, the gap in r²SCAN is typically 20 to 40% too narrow, by our tests, and can be under half the real one."], "on_the_method": {"known_error": "Twenty donors' levels were 0.15 eV from measured ones on average, but the seven deeper than 0.1 eV were 0.4 off and the worst 1.4; formation energies were 0.5 eV off for Schottky and Frenkel pairs, nearly all in halides, and a like calculation of neutral oxygen vacancies was 0.8 eV off."}}, "run_times": {"this_property": ["Our DFT code, r²SCAN single point (10 atoms, 36 k-points): 6 s on 4 vCPUs (AMD EPYC).", "Our DFT code, HSE06 single point (10 atoms, 4×4×4 k-mesh): 45 s on 16 vCPUs (AMD EPYC).", "Our DFT code, r²SCAN single point with band energies (10 atoms, 84 k-points, bands at 4 k-points): 13 s on 4 vCPUs (AMD EPYC).", "Our DFT code, r²SCAN DFPT Γ-point phonons, permittivity and Born charges with their ground state (10 atoms, 4×4×4 k-mesh, 6×6×6 k-mesh for the density and further k-points of its own for the field's response): 92 s on 16 vCPUs (AMD EPYC).", "pydefect, finite-size charge corrections, 10 runs: 2 to 3 s each on 4 vCPUs (AMD EPYC), summing to 26 s.", "Its runs, timed or not, include those on the perfect crystal, and any on an element, but not those behind its hull of competing phases."]}}